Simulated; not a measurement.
{"formula": "Sc3ZrSb2", "space_group": "P-4m2", "property": "magnetic ground state among collinear orders", "method": {"name": "r²SCAN", "program": "dft", "known_error": "On metals with no moment on V to Ni or in an f shell in our tests, it told rightly whether a magnet has a net moment or is an antiferromagnet in 4 of 7, gave moments to 7 of 18 that have no magnetic order, and made weak magnets' moments several times too large. Its competing phases and elements may have used any of our builds. Put on one zero, their energies agreed within 0.13 meV per atom in nine of ten, but about one magnetic run in fifty ended in another state."}, "notes": ["The moments are spins alone, and a site's is that within a sphere whose radius is about 0.4 of its atom's shortest bond.", "The values with spin–orbit coupling rest on a further run, with no atom moved and the spins started along c. All the others leave it out.", "r²SCAN can give a metal moments that are too large, or that the real one lacks, and can choose the wrong order."], "caution": "Some of these results are doubtful; see the notes after them.", "values": {"magnetic_order": "antiferromagnetic", "kind_of_order_is_decided_in_this_method": false, "net_moment_μB_per_formula_unit": 0.0, "site_moments_μB": {"Zr": [0.51, -0.51]}, "with_spin_orbit": {"sizes_of_spin_moments_μB": {"Zr": 0.5}}, "without_it_on_the_same_k_points": {"sizes_of_spin_moments_μB": {"Zr": 0.5}}, "list_of_orders": [{"order": "the ground state's order (spins opposed in all of the Zr–Zr pairs at 4.22 Å)", "energy_meV_per_magnetic_atom": -2.9}, {"order": "parallel spins (0.3 μB on Sc)", "energy_meV_per_magnetic_atom": 0}, {"order": "spins opposed in none of the Zr–Zr pairs at 4.22 Å and all of the Sc1–Sc1 pairs at 7.83 Å (0.3 μB on Sc)", "energy_meV_per_magnetic_atom": 1.7}]}, "structure": {"cell": {"a": 4.227, "c": 7.812}, "sites": [["Sc", "1a", 0, 0, 0], ["Sc", "2g", 0, 0.5, 0.3448], ["Zr", "1b", 0.5, 0.5, 0], ["Sb", "2g", 0, 0.5, 0.7206]], "relaxed_in": "r²SCAN", "starting_structure": "a calculated one from the Alexandria database"}, "ground_state": {"method": "r²SCAN", "program": "dft", "energy_above_hull_meV_per_atom": 14}, "notes_on_the_results": {"notes": ["By their coarse meshes of k-points, the list's energies can be several meV off.", "The magnetic order is undecided, since the lowest states are too close to rank with confidence. One of them has a net moment of 0.9 μB per formula unit, and the values are for another. Spins are opposed in all of the Zr–Zr pairs at 4.23 Å and in none at 5.98 Å. The spins form alternating (111) layers, 2.8 Å apart.", "This is the lowest state found from 11 collinear starts. The list's distances and energies, per Zr, are from rougher runs with fewer k-points, on the structure relaxed from parallel spins. With the two compared states relaxed and with the full k-points, this state lies 2.5 meV per Zr below parallel spins. The list leaves out further states, from +2.3 up."]}}